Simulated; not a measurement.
{"formula": "BiRuS", "space_group": "P2_1/c", "property": "spin–orbit splittings at the band edges", "method": {"name": "r²SCAN with spin–orbit coupling", "program": "dft", "known_error": "In our tests on 11 semiconductors with no atom heavier than tellurium, r²SCAN's split-off energies were typically 5% under the measured ones (in Carrier and Wei, arXiv:cond-mat/0403409), while its gaps are usually too narrow, and its spin splittings have had only one test against measurement (Sakano et al., arXiv:1205.3005)."}, "notes": ["The bands, and so the gap, were made self-consistent with spin–orbit coupling, with no atom moved.", "The crystal has an inversion, which with time reversal keeps every level twofold, so no band's spins are split.", "Coordinates of k are in the reciprocal axes of the conventional cell.", "The remaining notes are on the crystal's structure and ground state.", "Without spin–orbit coupling, the gap in r²SCAN of a compound of Pb, Bi or Po can be far wider than the real one, as it is in PbTe and Bi₂Te₃."], "values": {"r²SCAN_gap_without_the_coupling_eV": 0.48, "r²SCAN_gap_with_the_coupling_eV": 0.47, "valence_top_at": "zone-boundary point k = (0.5, 0, 0)", "conduction_bottom_at": "near k = (0.57, 0.5, −0.39)", "valence_spin_splitting_meV": 0, "valence_spin_splitting_coefficient_α_eV_Å": 0, "conduction_spin_splitting_meV": 0, "conduction_spin_splitting_coefficient_α_eV_Å": 0}, "structure": {"cell": {"a": 6.388, "b": 6.267, "c": 6.367, "beta": 111.98}, "sites": [["Bi", "4e", 0.1489, 0.1317, 0.3689], ["Ru", "4e", 0.3056, 0.52, 0.3053], ["S", "4e", 0.3571, 0.6352, 0.6742]], "relaxed_in": "r²SCAN", "starting_structure": "a guess, made by putting other elements into another crystal's structure, and relaxing or resizing it with learned potentials"}, "ground_state": {"method": "r²SCAN", "program": "dft", "energy_above_hull_meV_per_atom": 0, "magnetic_order": "none"}, "notes_on_the_results": {"notes": ["Without the coupling, neither edge is a threefold level that lies clear of the other bands, so no split-off energy is given."]}, "run_times": {"this_property": ["r²SCAN+SOC single point with band energies (12 atoms, 72 k-points, with a search for the band edges over many further k-points): 24 s on 16 vCPUs (AMD EPYC)."]}}